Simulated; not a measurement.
{"formula": "BaZnF4", "space_group": "I4_1/a", "property": "relaxed structure and formation energy", "method": {"name": "r²SCAN", "program": "dft", "known_error": "On oxides and halides in our tests, it missed measured formation enthalpies by 0.07 eV per atom and volumes by 1% on average. Its competing phases and elements may have used any of our builds. Put on one zero, their energies agreed within 0.13 meV per atom in nine of ten, but about one magnetic run in fifty ended in another state."}, "notes": ["A learned potential took the relaxation's first steps, and DFT finished it. No distortion of lower symmetry was looked for, except any that an order of spins or orbitals brings, so the crystal may be unstable against one.", "The hull is built from a list of measured and predicted phases of these elements, in the same method. Most of those were relaxed by a learned potential and then loosely by DFT, which in a few left the potential's cell as it was.", "The formation energy is relative to bcc Ba, hcp Zn and F₂ molecules.", "The gap of a halide in r²SCAN is typically 25 to 35% too narrow, by our tests."], "values": {"formation_energy_eV_per_atom": -3.363, "energy_above_hull_meV_per_atom": 47, "cohesive_energy_eV_per_atom": 4.53, "band_gap_eV": 5.88, "gap_is_direct": true, "least_direct_gap_eV": 5.88, "density_g_per_cm3": 4.64, "volume_Å3_per_atom": 16.63, "magnetic_order": "none", "dimensions_of_bonding": 3, "is_polar": false, "nearest_neighbours_Å": {"Zn–F": 1.91, "Ba–F": 2.66}, "neighbours": {"Ba": "8 F (4 at 2.66 and 4 at 2.68 Å) [BaF₈ triangular dodecahedron]", "Zn": "4 F at 1.91 Å [ZnF₄ tetrahedron, angles 106 to 116°]", "F": "1 Zn at 1.91 Å and 2 Ba at 2.66 and 2.68 Å"}, "shortest_distances_of_other_pairs_Å": {"Ba–Zn": 3.99}, "lowest_mixture_of_other_formulas": [{"formula": "Ba6Zn7F26", "space_group": "C2/m", "share_of_atoms": 0.929, "formation_energy_eV_per_atom": -3.351, "structure_is_from": "the Materials Project"}, {"formula": "BaF2", "space_group": "Fm-3m", "share_of_atoms": 0.071, "formation_energy_eV_per_atom": -4.183, "structure_is_from": "the Materials Project"}], "energy_above_that_mixture_meV_per_atom": 47}, "measured": ["Measured on BaZnF4 (Cmc21): volume 14.93 Å³/atom (290 K, diffraction).", "Measured on BaZnF4 (Cmc21): volume 14.72 Å³/atom (113 K, diffraction).", "Measured on BaZnF4 (Cmc21): volume 14.79 Å³/atom (10 K, diffraction)."], "structure": {"origin_choice": 2, "cell": {"a": 5.644, "c": 12.528}, "sites": [["Ba", "4a", 0, 0.25, 0.125], ["Zn", "4b", 0, 0.25, 0.625], ["F", "16f", 0.1439, -0.0006, 0.2945]], "relaxed_in": "r²SCAN", "before_relaxation": {"source": "a calculated one from the Alexandria database", "space_group": "I4_1/a", "origin_choice": 2, "cell": {"a": 5.755, "c": 12.682}, "sites": [["Ba", "4a", 0, 0.25, 0.125], ["Zn", "4b", 0, 0.25, 0.625], ["F", "16f", 0.1418, 0.0042, 0.2969]]}}, "notes_on_the_results": {"notes": ["Through its 8 F, Ba shares edges with 4 Ba, and corners with 8 Zn. Through its 4 F, Zn shares corners with 8 Ba.", "Another structure of this formula, a measured one (COD 2104455) in space group Cmc2_1, lies 45 meV per atom below the crystal. That structure has a formation energy of −3.408 eV per atom and 14.8 Å³ per atom, and is listed with 12 atoms in its primitive cell. On its own mesh of k-points, that structure's gap is 5.4 eV in r²SCAN.", "The relaxed crystal is itself among the listed phases, one built by analogy.", "No moments survive from a start with parallel spins.", "The band gap is direct, at Γ."]}, "run_times": {"relaxation_and_ground_state": ["The learned potential PET-MAD, first guess at the structure, which DFT may not use (12 atoms): 19 s on 4 vCPUs (AMD EPYC).", "r²SCAN single point, 2 runs (12 atoms): 12 s (4×4×4 k-mesh, spin-polarised) and 13 s (200 k-points) on 4 vCPUs (AMD EPYC).", "r²SCAN relaxation (12 atoms, 4×4×4 k-mesh, 5 steps): 13 s on 4 vCPUs (AMD EPYC).", "r²SCAN single point with band energies, 2 runs (12 atoms, 4×4×4 k-mesh): 8 s (bands at 3 k-points) and 12 s (bands at 44 k-points) on 4 vCPUs (AMD EPYC).", "Together these used 5.1 vCPU-minutes."]}}